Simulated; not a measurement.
{"fragment": "C2H4", "formula": "C2H4", "covered_by": "CH3C*, 6 in the cell, or 6.0 a nm²", "face": "Rh(111)", "about": "Part of a network of reactions for the thermal atomic layer deposition of Rh on itself. The slab was cut from the crystal at rev-vdW-DF2's lattice (a = 3.811 Å), and is 6.6 Å thick, with its lowest 50% of atoms held. In rev-vdW-DF2's tests of this slab with Cl, CO and an adatom, a finer k-mesh than the energies' moved an energy of adsorption by up to 0.01 eV (0.6%), a wider cell (where the site was the same) by 0.04 eV (2.1%), and more held layers by 0.06 eV (3.0%), where the percentages are of those energies' mean size. The clean slab has no moment in rev-vdW-DF2, but r²SCAN+rVV10 has a magnetic state that is 3 meV an atom lower, which isn't used.", "method": "Plane-wave PAW DFT in our DFT code. rev-vdW-DF2 made the structures and vibrations, from starts that learned potentials proposed, and r²SCAN+rVV10, optB88-vdW and RPBE are single points on those structures. optB88-vdW is close kin to rev-vdW-DF2, so their agreement shows little. RPBE has no dispersion, so it binds large fragments too weakly, to the slab and to each other. A star marks what is adsorbed. Energies are electronic, with no zero-point energy unless they say so. PET-MAD ran with D3 dispersion. The slab is Rh64, with its lowest 32 atoms held, in a cell of 1.01 nm² by 22.5 Å, with a dipole correction. Its k-mesh is 2×2 shifted for structures and 3×3 shifted for energies, which are extrapolated from a Gaussian smearing of 0.2 eV. Each energy had a search for lower electronic states. rev-vdW-DF2's also tested for a magnet, and the other methods have spin only where it found one. In a bond or a structure the slab's atoms are marked (s) and the layer's (l), and z is from the slab's highest atom under the layer alone. Atoms count as bonded within 1.22 times the sum of their covalent radii plus 0.1 Å, and hollows of different stacking aren't told apart. Wavenumbers are with the slab held still, so by the reduced mass the stretch of a bond to one of its atoms is too low, by up to about half where that atom is much the lighter. The layer is held still too, so the stretch of a heavy atom's bond to one of its light atoms can be several times too low. The layer's copies are spectators, and whatever the equation names is added to them. Every structure has that same count, which stay whole on the slab but are arranged anew, and its energy is taken against the layer alone, as its own search arranged it, which needn't be the lowest way. What is added can squeeze the spectators into the rest of a small cell, which can cost more than on a wide face at this coverage. Only a metal atom that is added, bare or in a complex, may bond to spectators, and not if one of its ligands is their like. Any other bond to one counts as another species, and so as another step. Whether such a layer would form, or last at a process's temperature, isn't tested here.", "the_layer_alone_in_rev-vdW-DF2": {"copies_by_their_bonds": {"C to 3 Rh": 6}}, "known_errors": ["Against 9 binding energies of H, O and small molecules on Ru, Rh and Ir, derived from measurements, the mean absolute error was 0.33 eV (29% of the mean size) in rev-vdW-DF2, 0.49 (43%) in r²SCAN+rVV10, 0.33 (29%) in optB88-vdW and 0.29 (25%) in RPBE. In rev-vdW-DF2, all of them were too strong. RPBE's error is mostly that of NH₃ and two alkanes, which it binds too weakly or not at all. In rev-vdW-DF2, 7 differences between them of over 0.2 eV (0.61 on average) were 25% off, and 100% had the right sign. So rev-vdW-DF2 missed our pass mark (0.2 eV and 25%, with differences under 50% off and 85% right in sign). Trends between faces are barely tested. No measured case had a halogen, a precursor or a large ligand, or was on Mo or a compound.", "That check is of clean faces. Among spectators only two values were checked, water's binding among O on Ru and CO's barrier to burning among O on Rh (with 0.44 of a layer, against the measured 0.5), and the mean absolute error was 0.18 eV (20% of the mean size) in rev-vdW-DF2, 0.33 (37%) in r²SCAN+rVV10, 0.18 (21%) in optB88-vdW and 0.27 (30%) in RPBE. These are too few for a pass.", "A lower arrangement may exist. A fragment that is no step's reactant has seldom had such a start.", "Of 161 random states and tops on covered faces, a search twice as long from another seed found one lower by over 0.1 eV for 29 (18%), by 1.12 eV at most, and only a higher one for 25. It found one for 1 of the 2 that had none.", "In 14 random cases with no spin in the narrower cells, VASP's r²SCAN+rVV10 gave the saddles' heights over their two ends within 0.008 eV of this program's on average (1.0% of their mean size), and 0.04 eV at worst."], "search": "The learned potential PET-MAD relaxed 56 starts, and then 32 changes to the lowest. Another learned potential relaxed the lowest again. DFT relaxed 5 of the proposed structures.", "reaction": "C2H4(g) → C2H4*", "its_energy_eV": {"covered": {"rev-vdW-DF2": -0.92, "r²SCAN+rVV10": -1.16, "optB88-vdW": -0.9, "RPBE": 0.21, "range": "1.37 eV, 172% of their mean size (0.26 eV without RPBE)", "signs": "differ, but only by RPBE's"}, "clean": {"rev-vdW-DF2": -1.26, "r²SCAN+rVV10": -1.49, "optB88-vdW": -1.23, "RPBE": -0.51}}, "rise_from_the_clean_face_eV": {"rev-vdW-DF2": 0.34, "r²SCAN+rVV10": 0.33, "optB88-vdW": 0.33, "RPBE": 0.72, "range": "0.39 eV, 91% of their mean size (0.01 eV without RPBE)", "signs": "agree"}, "in_rev-vdW-DF2": {"bonded": "C to 1 Rh (×2)", "bonded_on_the_clean_face": "C to 1 Rh (×2)", "bonds_to_the_slab_Å": {"C1–Rh(s)": [2.19], "C4–Rh(s)": [2.19]}, "own_bonds_Å": {"C1–H2": 1.09, "C1–H3": 1.09, "C1–C4": 1.41, "C4–H5": 1.09, "C4–H6": 1.09}, "bader_charge_e": -0.09, "bader_charges_e": {"C1": -0.1, "H2": 0.03, "H3": 0.03, "C4": -0.1, "H5": 0.03, "H6": 0.03}, "work_function_eV": {"the_layer_alone": 3.76, "with_it": 3.63}, "wavenumbers_cm-1": "126 130 153 311 405 611 807 838 857 890 1180 1196 1394 1460 3040 3047 3114 3135", "to_the_nearest_spectators_Å": ["H6–H(l) 2.08", "H3–H(l) 2.10", "H2–H(l) 2.28"], "structure_Å": "C1 0.00 0.00 2.13; H2 0.23 1.04 2.35; H3 0.79 -0.71 2.36; C4 -1.34 -0.43 2.13; H5 -1.57 -1.47 2.36; H6 -2.13 0.28 2.35; Rh(s) -0.67 -0.22 0.05; H(l) -3.51 1.71 3.00; H(l) 2.17 -2.15 3.04; H(l) 2.41 1.27 2.99"}, "run_times": ["a search for a fragment's layers with the learned potential PET-MAD (124 atoms): 2,012 s on 16 vCPUs (AMD EPYC).", "anneals by molecular dynamics, and relaxations with a learned potential, and not DFT (94 atoms): 91 s on one shared H100.", "relaxations with a learned potential, and not DFT, 2 runs (94 to 100 atoms): 1 to 3 s each on one shared H100.", "rev-vdW-DF2 relaxation of a slab in our DFT code, 9 runs (94 to 100 atoms): 40 to 185 s each on 16 vCPUs (AMD EPYC, Intel Xeon).", "rev-vdW-DF2 single point on a slab in our DFT code, with a search for lower electronic states, 3 runs (94 to 100 atoms): 53 to 1,006 s each on 16 vCPUs (AMD EPYC, Intel Xeon).", "a search for a fragment's poses with the learned potential PET-MAD (70 atoms): 97 s on 16 vCPUs (AMD EPYC).", "a search for a fragment's poses among spectators with the learned potential PET-MAD (100 atoms): 312 s on 16 vCPUs (Intel Xeon).", "r²SCAN+rVV10 single point on a slab in our DFT code, with a search for lower electronic states, 2 runs (94 to 100 atoms): 163 to 170 s each on 16 vCPUs (AMD EPYC).", "optB88-vdW single point on a slab in our DFT code, with a search for lower electronic states, 2 runs (94 to 100 atoms): 43 to 50 s each on 16 vCPUs (AMD EPYC).", "RPBE single point on a slab in our DFT code, with a search for lower electronic states, 2 runs (94 to 100 atoms): 45 to 63 s each on 16 vCPUs (AMD EPYC, Intel Xeon).", "rev-vdW-DF2 force constants of an adsorbate by finite differences in our DFT code (100 atoms): 757 s on 16 vCPUs (Intel Xeon)."]}